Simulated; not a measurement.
{"formula": "Cs2ZrW3O12", "space_group": "C2", "property": "spin–orbit splittings at the band edges", "method": {"name": "r²SCAN with spin–orbit coupling", "program": "dft", "known_error": "In our tests on 11 semiconductors with no atom heavier than tellurium, r²SCAN's split-off energies were typically 5% under the measured ones (in Carrier and Wei, arXiv:cond-mat/0403409), while its gaps are usually too narrow, and its spin splittings have had only one test against measurement (Sakano et al., arXiv:1205.3005)."}, "notes": ["The bands, and so the gap, were made self-consistent with spin–orbit coupling, with no atom moved.", "The ground state's gap with the coupling is from another run, whose band edges were sought in another way.", "Coordinates of k are in the reciprocal axes of the conventional cell.", "The remaining notes are on the crystal's structure and ground state.", "In a wide-gap oxide of Ti, V, Nb, Ta, Mo or W, the gap in r²SCAN is typically 0 to 15% below the measured edge of absorption, by our tests."], "values": {"r²SCAN_gap_without_the_coupling_eV": 3.39, "r²SCAN_gap_with_the_coupling_eV": 3.32, "valence_top_at": "near k = (0.21, 0.04, 0.42)", "conduction_bottom_at": "near k = (0.58, 0, 0.04)", "valence_spin_splitting_meV": 2, "conduction_spin_splitting_meV": 190}, "measured": ["Measured on CsZr0.5W1.5O6 (alloy, Fd-3m): band gap 3.5 eV (diffuse reflectance)."], "structure": {"cell": {"a": 12.877, "b": 7.465, "c": 7.391, "beta": 125.52}, "sites": [["Cs", "4c", 0.1285, 0, 0.8789], ["Zr", "2a", 0, 0.4683, 0], ["W", "2b", 0, 0.516, 0.5], ["W", "4c", 0.247, 0.2602, 0.5147], ["O", "4c", 0.0626, 0.4694, 0.7955], ["O", "4c", 0.1273, 0.3029, 0.5628], ["O", "4c", 0.1215, 0.6724, 0.5539], ["O", "4c", 0.1353, 0.2759, 0.204], ["O", "4c", 0.1317, 0.6666, 0.2044], ["O", "4c", 0.1897, 0.9828, 0.4402]], "relaxed_in": "r²SCAN", "starting_structure": "a calculated one from the Materials Project"}, "ground_state": {"method": "r²SCAN", "program": "dft", "energy_above_hull_meV_per_atom": 0, "magnetic_order": "none"}, "notes_on_the_results": {"notes": ["Without the coupling, neither edge is a threefold level that lies clear of the other bands, so no split-off energy is given.", "Spins at the valence edge: the band's two branches lie 1.8 meV apart. The edge lies 0.108 Å⁻¹ from the zone-boundary point k = (0, 0, 0.5), where time reversal makes them meet, and 3.5 meV higher than the band there. That is more than the splitting, so the edge has been moved by something else, and no linear coefficient describes it.", "Spins at the conduction edge: the band's two branches lie 186 meV apart, with their spins along [1 0 3]. The edge is a valley away from the k-points at which time reversal makes them meet, so it has no linear coefficient. Of such points the band comes nearest to the edge at the zone-boundary point k = (1, 0, 0), 42 meV higher, near which its branches part by 2αk, with α of 0.44 eV Å roughly along [3 0 1] and next to nothing across it."]}, "run_times": {"this_property": ["r²SCAN+SOC single point with band energies (18 atoms, 3×3×3 k-mesh, with a search for the band edges over many further k-points): 61 s on 16 vCPUs (Intel Xeon)."]}}